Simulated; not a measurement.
{"formula": "CeTiO3Br", "space_group": "C2/m", "property": "orbital make-up of the electronic states", "method": {"name": "r²SCAN+U (U = 1 eV on Ce and 1.4 eV on Ti), with Löwdin's projections of the states", "program": "dft", "known_error": "We haven't tested it with a U on an f shell, and without a U another choice of orbitals often changes a share by 10 to 60% of itself, and typically moves a centre by 0.1 eV, or by 0.3 for an early metal's d and 0.7 for a metal's p."}, "notes": ["The DFT code projects the states on free atoms' orbitals, made orthogonal by Löwdin's method, and our own script averages over energy, so counts and shares are approximate.", "A shell's centre is the mean energy of the middle 80% of its filled states, over all its element's atoms, and its marks are the means around their 10% and 90% points. Its count includes its share of the bonds, so a formally empty shell has one too.", "What a shell has below the lowest energy that is counted, as in the 2s bands of N, O and F, is left out, so its count can be short.", "Energies are from the valence-band top, and states are counted down to −12 eV. A shell may have gaps between its marks, so its centre is a mean and needn't be a level. Weight in a distant band can pull a mark far out, and the centre too.", "The U lowers the filled states of the shell that it acts on and raises the empty ones, so these figures depend on its size.", "The shares of the highest filled and the lowest empty state are means over any states that are degenerate with them. Those within 0.3 eV can differ, since a flatter band nearby can outweigh that state.", "The rest of the states lies in shells that aren't named, such as most elements' outer s, or in no orbital, as between the atoms. Most metals' empty p shells aren't projected on, so their neighbours' counts and shares take in part of that weight.", "The d shell of Ce is wide enough to take in part of the neighbours' states, so its weight in the filled states can be too high.", "These states are calculated without spin–orbit coupling, which would split Br 4p and Ce 4f.", "The remaining notes are on the crystal's structure and ground state.", "In our tests on UO₂, CeO₂ and CeF₃, the gap in r²SCAN+U was about 1 to 3 eV too narrow (against the measured gaps in Chen and Kaltsoyannis, J. Phys. Chem. C 126, 11426, 2022; Lukens et al., Chemical Science, 2023; and Itoh et al., Journal of Luminescence, 2009).", "r²SCAN+U can choose the wrong magnetic order, or give one to a crystal that really has none."], "caution": "The crystal's structure or ground state is in some doubt; see the notes after the results.", "values": {"filled_shells": {"Ce 5d": {"electrons_per_atom": 1.2, "centre_eV": -4.76, "lower_mark_eV": -6.0, "upper_mark_eV": -3.2}, "Ce 4f": {"electrons_per_atom": 1.2, "centre_eV": -0.38, "lower_mark_eV": -3.8, "upper_mark_eV": 0.0}, "Ti 3d": {"electrons_per_atom": 1.9, "centre_eV": -5.38, "lower_mark_eV": -6.3, "upper_mark_eV": -3.8}, "O 2p": {"electrons_per_atom": 4.8, "centre_eV": -4.52, "lower_mark_eV": -6.1, "upper_mark_eV": -3.1}, "Br 4p": {"electrons_per_atom": 5.4, "centre_eV": -3.67, "lower_mark_eV": -4.9, "upper_mark_eV": -2.8}}, "shares_within_0.3_eV_of_the_valence_band_top_percent": {"Ce 4f": 97, "Ce 5d": 1, "O 2p": 1, "Br 4p": 1, "Ti 3d": 1}, "shares_within_0.3_eV_of_the_conduction_band_bottom_percent": {"Ti 3d": 86, "O 2p": 7, "Ce 4f": 2, "Ce 5d": 1, "the rest": 2}, "shares_of_the_highest_filled_state_percent": {"Ce 4f": 96, "Ce 5d": 1, "O 2p": 1, "Br 4p": 1}, "shares_of_the_lowest_empty_state_percent": {"Ti 3d": 86, "O 2p": 8, "Ce 4f": 4, "Ce 5d": 2, "Br 4p": 1}, "other_spins_edge_below_the_valence_band_top_eV": 2.57, "other_spins_edge_above_the_conduction_band_bottom_eV": 0.03, "top_and_bottom_have_opposite_spins": false}, "structure": {"cell": {"a": 9.847, "b": 4.016, "c": 10.891, "beta": 105.89}, "sites": [["Ce", "4i", 0.2222, 0, 0.2224], ["Ti", "4i", 0.3766, 0, 0.5579], ["O", "4i", 0.1695, 0, 0.4452], ["O", "4i", 0.344, 0, 0.7193], ["O", "4i", 0.4263, 0, 0.3884], ["Br", "4i", 0.1091, 0, 0.8997]], "relaxed_in": "r²SCAN+U (U = 1 eV on Ce and 1.4 eV on Ti)", "starting_structure": "a calculated one, made by putting other elements into a structure from the Materials Project or the Crystallography Open Database and relaxing it with the learned potential PET-OMat"}, "ground_state": {"method": "r²SCAN+U", "program": "dft", "energy_above_hull_meV_per_atom": 15, "magnetic_order": "ferromagnetic", "kind_of_order_is_decided_in_this_method": false}, "notes_on_the_results": {"notes": ["The remaining notes are on the crystal's structure and ground state.", "The magnetic order is undecided, since the lowest states are too close to rank with confidence.", "The electrons with a U may settle in several states, and this is the lowest that a search found in this cell."]}, "run_times": {"this_property": ["r²SCAN+U single point with density of states (12 atoms, 8×8×8 k-mesh, 15×15×15 k-mesh for the density of states, spin-polarised): 5.1 min on 16 vCPUs (Intel Xeon)."]}}